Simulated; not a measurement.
{"formula": "MgZrPd2Sb2", "space_group": "I-42d", "property": "Pockels effect", "method": {"name": "r²SCAN perturbation theory for χ⁽²⁾, the Raman tensors, the Born charges and the vibrations at Γ, in a clamped cell at 0 K and at low optical frequency", "program": "The DFT code, with our own scripts for combining those by Veithen, Gonze and Ghosez's formula", "known_error": "The error of these figures isn't known, since our tests against measurement counted no such run."}, "notes": ["The values leave out spin–orbit coupling."], "caution": "Some of these results are doubtful; see the notes after them.", "values": {"largest_r_pm_per_V": null, "largest_n3r_pm_per_V": null, "largest_n3r_over_the_permittivity_along_the_field_pm_per_V": null}, "structure": {"cell": {"a": 6.329, "c": 12.722}, "sites": [["Mg", "4a", 0, 0, 0], ["Zr", "4b", 0, 0, 0.5], ["Pd", "8d", 0.2576, 0.25, 0.125], ["Sb", "8c", 0, 0, 0.2469]], "relaxed_in": "r²SCAN", "starting_structure": "a calculated one from the Open Quantum Materials Database"}, "ground_state": {"method": "r²SCAN", "program": "dft", "energy_above_hull_meV_per_atom": 0, "magnetic_order": "none"}, "notes_on_the_results": {"notes": ["This run failed a check, so its figures are only in these notes, as calculated, and aren't given as values. In r²SCAN the least direct gap is only 0.39 eV, under our limit of 0.7 eV, below which a response of third order depends strongly on the gap, and may not be converged.", "The electrons' response keeps r²SCAN's own gap, which is about 0.4 eV on its k-mesh, though a mesh can miss the band edges. The cell is clamped, as above its acoustic resonances, so the part that a piezoelectric strain adds is left out.", "r in pm/V, with its electrons' and its ions' parts in brackets, and x, y and z along a, b and c: r₆₃ = +5.86 (+6.46, −0.61), r₄₁ = +5.61 (+6.46, −0.85), and symmetry gives the rest.", "The largest coefficient for any polarisation of the light and direction of the field is 6.58 pm/V, for light polarised at θ = 56° from z and φ = 45° from x, and a field at θ = 52° from z and φ = 45° from x. The clamped permittivity along that field is 23.2.", "Of that coefficient, taken as positive, the electrons give +7.46 pm/V and the ions −0.88. The ions' largest parts come from the vibrations at 171 cm⁻¹ (−0.28 pm/V, with its kinetic energy 54% on Sb and 44% on Pd), 198 cm⁻¹ (−0.25 pm/V, with 51% on Zr, 22% on Pd and 18% on Mg) and 165 cm⁻¹ (−0.13 pm/V, with 53% on Sb, 37% on Pd and 11% on Zr).", "The electrons' refractive index n at low frequency is 4.362 for light polarised across c and 4.363 along it. A field E changes the refractive index n by −n³rE/2.", "The product n³r reaches 546 pm/V, for about the same light and field as r.", "The ratio of n³r to the clamped permittivity along the field reaches 23.5 pm/V, for about the same light and field as r.", "The remaining notes are on the crystal's structure and ground state.", "Without spin–orbit coupling, a narrow gap in r²SCAN of a compound of Sb, Te, Hg or Tl can be too wide as well as too narrow."]}, "run_times": {"this_property": ["r²SCAN DFPT Raman tensors and χ⁽²⁾ with their ground state (12 atoms, 4×4×4 k-mesh, 7×7×7 k-mesh for the density and further k-points of its own for the field's response): 24 min on 16 vCPUs (Intel Xeon).", "r²SCAN DFPT Γ-point phonons, permittivity and Born charges with their ground state (12 atoms, 147 k-points, 8×8×8 k-mesh for the density and further k-points of its own for the field's response): 2.0 min on 16 vCPUs (AMD EPYC).", "Together these used 7.0 vCPU-hours."]}}